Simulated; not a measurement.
{"fragment": "AlCpI", "formula": "AlC5H5I", "abbreviations": {"Cp": "cyclopentadienyl, C5H5"}, "face": "Al₃Ti(110)", "about": "Part of a network of reactions for the thermal atomic layer deposition of Al3Ti on itself. The slab was cut from the crystal at rev-vdW-DF2's lattice (a = 3.833, c = 8.610 Å), and is 8.1 Å thick, with its lowest 57% of atoms held and Al outermost. In rev-vdW-DF2 it had the lowest surface energy of 23 endings of 9 low-index faces that aren't polar, each in its smallest cell, at chemical potentials midway between those of the film's equilibria with its two neighbouring solids. In rev-vdW-DF2's tests of this slab with Cl, CO and an adatom, a finer k-mesh than the energies' moved an energy of adsorption by up to 0.03 eV (1.9%), a wider cell (where the site was the same) by 0.007 eV (0.5%), and more held layers by 0.07 eV (4.5%), where the percentages are of those energies' mean size.", "method": "Plane-wave PAW DFT. rev-vdW-DF2 made the structures and vibrations, from starts that learned potentials proposed, and r²SCAN+rVV10, optB88-vdW and RPBE are single points on those structures. optB88-vdW is close kin to rev-vdW-DF2, so their agreement shows little, and RPBE has no dispersion, so it binds large fragments too weakly. A star marks what is adsorbed. Each fragment is alone in its cell on a clean face, where a film that grows is crowded and rough. Energies are electronic, with no zero-point energy unless they say so. The slab is Al66Ti18, with its lowest 48 atoms held, in a cell of 1.40 nm² by 25 Å, with a dipole correction. Its k-mesh is 2×2 shifted for structures and 3×3 shifted for energies, which are extrapolated from a Gaussian smearing of 0.2 eV. Each energy had a search for lower electronic states. rev-vdW-DF2's also tested for a magnet, and the other methods have spin only where it found one. Free molecules and solids were relaxed in rev-vdW-DF2 too, in cells and meshes of their own, and each method has one cutoff for them and the slab. Atoms count as bonded within 1.22 times the sum of their covalent radii plus 0.1 Å, and hollows of different stacking aren't told apart. Wavenumbers are with the slab held still, so by the reduced mass the stretch of a bond to one of its atoms is too low, by up to about half where that atom is much the lighter.", "search": "The learned potential PET-MAD relaxed 112 starts, which were made by docking it at random sites. It then tried 96 changes to the lowest. Another learned potential relaxed 144 more starts. DFT relaxed 5 of the proposed structures.", "known_errors": ["Against 9 binding energies of H, O and small molecules on Ru, Rh and Ir, derived from measurements, the mean absolute error was 0.33 eV (29% of the mean size) in rev-vdW-DF2, 0.49 (43%) in r²SCAN+rVV10, 0.33 (29%) in optB88-vdW and 0.29 (25%) in RPBE. In rev-vdW-DF2, all of them were too strong. RPBE's error is mostly that of NH₃ and two alkanes, which it binds too weakly or not at all. In rev-vdW-DF2, 7 differences between them of over 0.2 eV (0.61 on average) were 25% off, and 100% had the right sign. So rev-vdW-DF2 missed our pass mark (0.2 eV and 25%, with differences under 50% off and 85% right in sign). Trends between faces are barely tested. No measured case had a halogen, a precursor or a large ligand, or was on Mo or a compound.", "In all 26 whole reactions that were checked against tabulated enthalpies (of metal halides, carbonyls and RuO₄), all four methods put the way from the gaseous precursor to the film too far uphill, by a mean 1.6 to 1.9 eV a molecule (47% to 57% of the mean size). Their spread doesn't show this error, and how it's shared among the steps is unknown.", "A random 75 early fragments were searched again, about three times as hard and from another seed. In rev-vdW-DF2 that found a state over 0.1 eV lower (3% of a mean formation energy) in 6 of them, by at most 0.8 eV. The larger ones among them had had about 50 to 65 starts on PET-MAD, where later ones have 112."], "first_starts_that_became_something_else_on_PET-MAD": {"Al(Cp)* + I*": 35, "Al(cyclo[CCHCHCHCH])* + H* + I*": 2}, "formation_energy_eV": {"reaction": "Al(solid) + 5 CH4(g) + HI(g) → AlCpI* + 8 H2(g)", "rev-vdW-DF2": 3.09, "r²SCAN+rVV10": 3.76, "optB88-vdW": 2.96, "RPBE": 4.77, "range": "1.81 eV, 50% of their mean size (0.80 eV without RPBE)", "signs": "agree"}, "in_rev-vdW-DF2": {"bonded": "Al to 4 Al and 1 Ti; I to 1 Al", "bonds_to_the_slab_Å": {"Al1–Ti(s)": [2.58], "Al1–Al(s)": [2.87, 2.9, 2.94, 3.03], "I12–Al(s)": [2.81]}, "own_bonds_Å": {"Al1–C2": 2.51, "Al1–C4": 2.15, "C2–C4": 1.45, "C4–C6": 1.44, "C6–C8": 1.4, "C2–C10": 1.4, "C8–C10": 1.43, "Al1–I12": 2.83}, "bader_charge_e": -0.72, "bader_charges_e": {"Al1": 0.71, "C2": -0.15, "C4": -0.44, "C6": -0.13, "C8": -0.17, "C10": -0.11, "I12": -0.72}, "work_function_eV": {"clean": 4.3, "with_it": 4.1}, "d_band_centre_of_the_bonded_atoms_when_clean_eV": 1.23, "largest_move_of_a_slab_atom_Å": 0.12, "wavenumbers_cm-1": "19 44 47 78 87 115 129 134 175 198 229 374 580 591 735 762 768 816 821 852 874 981 997 1049 1052 1100 1236 1322 1357 1398 1436 3100 3104 3120 3125 3134", "poses_and_their_eV_above_it_on_the_structures_mesh": [["Al to 4 Al and 1 Ti; I to 1 Al", 0.0], ["Al to 3 Al and 1 Ti; C to 1 Al; I to 1 Al", 0.42]], "structure_Å": "Al1 0.00 0.00 1.36; C2 0.65 1.62 3.17; H3 1.60 1.19 3.50; C4 -0.63 0.96 3.18; H5 -0.87 0.08 3.79; C6 -1.60 1.92 2.76; H7 -2.68 1.76 2.75; C8 -0.93 3.12 2.45; H9 -1.40 4.05 2.14; C10 0.46 2.92 2.69; H11 1.24 3.69 2.58; I12 1.28 -2.05 2.85; Ti(s) -0.08 0.10 -1.21; Al(s) -1.47 -2.09 -0.02; Al(s) 1.30 2.26 0.01; Al(s) 1.34 -2.16 0.04; Al(s) -1.49 2.28 0.03"}, "run_times": ["a search for a fragment's poses with the learned potential PET-MAD (96 atoms): 952 s on 16 vCPUs (AMD EPYC).", "relaxations with a learned potential, and not DFT (96 atoms): 19 s on one shared H100.", "rev-vdW-DF2 relaxation of a slab, 6 runs (84 to 96 atoms): 22 to 415 s each on 16 vCPUs (AMD EPYC, Intel Xeon).", "rev-vdW-DF2 single point on a slab, with a search for lower electronic states, 3 runs (84 to 96 atoms): 16 to 473 s each on 16 vCPUs (AMD EPYC, Intel Xeon).", "r²SCAN+rVV10 single point on a slab, with a search for lower electronic states, 2 runs (84 to 96 atoms): 87 to 119 s each on 16 vCPUs (AMD EPYC).", "optB88-vdW single point on a slab, with a search for lower electronic states, 2 runs (84 to 96 atoms): 23 to 191 s each on 16 vCPUs (AMD EPYC, Intel Xeon).", "RPBE single point on a slab, with a search for lower electronic states, 2 runs (84 to 96 atoms): 21 to 29 s each on 16 vCPUs (AMD EPYC).", "rev-vdW-DF2 force constants of an adsorbate by finite differences in the DFT code, 2 runs (96 atoms): 374 to 456 s each on 16 vCPUs (AMD EPYC)."]}